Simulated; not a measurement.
{"formula": "BeSiAs2", "space_group": "I-42d", "property": "large polarons", "method": {"name": "r²SCAN, by Fröhlich's model and Feynman's solution of it, from the band masses, the Born charges and the vibrations at Γ", "program": "dft", "known_error": "In our tests on six simple semiconductors and halides, the electrons' coupling lay within 20% of the value that follows from measurements in five (listed by Devreese, arXiv:cond-mat/0004497) and was half of it in CuCl (whose measured phonon we took from memory), and holes, edges of d or f bands and compounds of Pb, Bi or Po weren't tested."}, "notes": ["Spin–orbit coupling is left out. Where an edge is made of the levels of As, other than s levels, it can change that carrier's mass severalfold, and the other values change with the mass.", "Masses are in electron masses, at the polar phonons' energy from each band edge, and α is the Fröhlich coupling. The model leaves out short-range forces, which can trap a carrier whatever its α.", "Here k is in the reciprocal vectors of the cell that is given.", "The remaining notes are on the crystal's structure and ground state.", "The gap in r²SCAN is typically 20 to 30% too narrow, by our tests."], "caution": "Some of these results are doubtful; see the notes after them.", "structure": {"cell": {"a": 5.334, "c": 10.645}, "sites": [["Be", "4a", 0, 0, 0], ["Si", "4b", 0, 0, 0.5], ["As", "8d", 0.2331, 0.25, 0.125]], "relaxed_in": "r²SCAN", "starting_structure": "a calculated one from the Materials Project"}, "values": {"electron_frohlich_coupling": null, "electron_polaron_binding_meV": null, "electron_polaron_mass_m_e": null, "hole_frohlich_coupling": 0.107, "hole_polaron_binding_meV": 5.7, "hole_polaron_mass_m_e": 0.36, "mean_longitudinal_polar_phonon_meV": 53}, "ground_state": {"method": "r²SCAN", "program": "dft", "energy_above_hull_meV_per_atom": 0, "magnetic_order": "none"}, "notes_on_the_results": {"notes": ["ε∞ is 9.64 and ε₀ is 10.6, and 1/ε∞ − 1/ε₀, as a mean over directions, is 0.00957. The longitudinal polar modes that screen most lie between 21 and 67 meV. One mean stands for them only roughly.", "Electrons, at a point near k = (0.1, 0, 1): the conductivity mass is 0.36, and α uses ⟨√m⟩² = 0.36. Summed over the polar modes, α is 0.09, and with a mean phonon of 54 meV the length √(ħ/2mω) is 14.1 Å. The polaron is bound by 4.9 meV, and its mass is 0.37. With the band's anisotropy, the coupling adds to the polaron's mass, to first order, as α = 0.11 would in a round band. By direction and band, the masses run from about 0.22 to 1.0 or more, so one mass stands for them only roughly. None of these numbers for the electrons counts as a value, since in r²SCAN another valley at Γ, or a flat stretch of the band, lies within 0.05 eV of their edge, and the model leaves that out.", "Holes, at Γ: the conductivity mass is 0.35, and α uses ⟨√m⟩² = 0.47, over 3 bands. Summed over the polar modes, α is 0.11, and with a mean phonon of 53 meV the length √(ħ/2mω) is 12.2 Å. The polaron is bound by 5.7 meV, and its mass is 0.36. By direction and band, the masses run from about 0.10 to 2.4 or more, so one mass stands for them only roughly.", "Each band within 0.12 eV of an edge is calculated out to 0.4 Å⁻¹ from it, and interpolated smoothly between the calculated directions. The conductivity mass is from the carriers' mean squared speed in those bands, by Boltzmann's weights. Their kT is set to two fifths of the phonons' energy, so that a parabolic band's current would be carried at that energy.", "For the coupling and the range of masses, a band is taken as a parabola in each direction, which understates α and the polaron's mass where it flattens further out. Where it doesn't reach the phonons' energy, the parabola is fitted where it comes nearest to that, and is rough. In the coupling, a split-off band counts by its Boltzmann factor at 300 K, or is left out if it's over 0.04 eV away and flat in some direction. A polaron's mass is the conductivity mass times the factor that Feynman's whole solution gives for the ellipsoid that best fits its band.", "With so narrow a calculated gap, ε∞ and a light band's mass can be far off, and the polarons' values with them."]}, "run_times": {"this_property": ["r²SCAN DFPT Γ-point phonons, permittivity and Born charges with their ground state (8 atoms, 147 k-points, 960-point k-mesh for the field's response in a reduced basis): 5.3 min on 16 vCPUs (Intel Xeon).", "r²SCAN single point with band energies, 6 runs (8 atoms, 75 k-points): from 3 s (bands at 3 k-points) to 56 s (bands at 169 k-points) on 4 vCPUs, summing to 1.9 min.", "Together these used 93 vCPU-minutes."]}}